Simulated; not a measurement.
{"formula": "Bi(SeO3)Cl", "space_group": "P2_12_12_1", "property": "Seebeck coefficient against doping and temperature", "of": {"carriers": "holes"}, "method": {"name": "Boltzmann equation at a constant relaxation time, on r²SCAN's bands with spin–orbit coupling", "program": "The DFT code and BoltzTraP2 26.3.1", "known_error": "In our only tests with gaps over 1 eV in r²SCAN, on three oxides and TiCoSb, whose gaps reach 2.2 eV, it fell short of all 14 measured coefficients, typically by a third. Our checks add no k-points between the lines that a note describes, so a value can occasionally be off by several times what they show, above all where many bands cross near an edge, as in a supercell."}, "notes": ["Each mass is that of one parabolic band with as many holes and the same conductivity or Seebeck coefficient.", "The values without an axis are for grains of all orientations side by side.", "While one sign of carrier conducts, the coefficient depends on how the relaxation time changes with energy, and not on its length. The second set of values has scattering in proportion to the density of states, which in doped crystals missed measurements by more, nearly always falling short, and sometimes had the wrong sign.", "Doping only moves the Fermi level in the static crystal's bands, which is crude at 10²¹ per cm³. Phonon drag and polarons are left out, and whether the crystal can be so doped or so heated isn't calculated.", "The remaining notes are on the crystal's structure and ground state.", "With spin–orbit coupling a gap in r²SCAN is usually too narrow, so it needn't be nearer the real one than the gap without."], "caution": "Some of these results are doubtful; see the notes after them.", "values": {"net_doping_per_cm3": [1e+18, 1e+19, 1e+20, 1e+21], "seebeck_coefficient_microvolt_per_K": {"300 K": [754, 555, 358, 170], "600 K": [809, 611, 412, 214], "900 K": [835, 636, 438, 238]}, "seebeck_coefficient_with_scattering_by_density_of_states_microvolt_per_K": {"300 K": [697, 499, 304, 142], "600 K": [815, 616, 419, 231], "900 K": [849, 650, 452, 255]}, "seebeck_coefficient_by_axis_microvolt_per_K": {"a": {"300 K": [766, 568, 372, 188], "600 K": [820, 621, 423, 223], "900 K": [844, 645, 447, 247]}, "b": {"300 K": [752, 553, 356, 163], "600 K": [800, 602, 404, 204], "900 K": [828, 630, 431, 232]}, "c": {"300 K": [750, 552, 355, 170], "600 K": [814, 616, 417, 220], "900 K": [837, 638, 440, 240]}}, "conductivity_over_relaxation_time_1e18_per_ohm_m_s": {"300 K": [0.003, 0.03, 0.3, 2.7], "600 K": [0.0022, 0.021, 0.21, 2.0], "900 K": [0.0018, 0.018, 0.18, 1.7]}, "conductivity_over_relaxation_time_by_axis_1e18_per_ohm_m_s": {"a": {"300 K": [0.0017, 0.017, 0.16, 1.5], "600 K": [0.0013, 0.013, 0.13, 1.3], "900 K": [0.0011, 0.011, 0.11, 1.1]}, "b": {"300 K": [0.0041, 0.04, 0.4, 3.6], "600 K": [0.0028, 0.028, 0.27, 2.5], "900 K": [0.0022, 0.022, 0.22, 2.1]}, "c": {"300 K": [0.0033, 0.033, 0.32, 2.8], "600 K": [0.0024, 0.024, 0.24, 2.2], "900 K": [0.002, 0.02, 0.2, 1.9]}}, "fermi_level_below_the_valence_band_top_eV": {"300 K": [-0.16, -0.1, -0.04, 0.02], "600 K": [-0.39, -0.27, -0.15, -0.02], "900 K": [-0.62, -0.44, -0.26, -0.07]}, "conductivity_mass_in_electron_masses": {"300 K": [9.4, 9.4, 9.5, 11], "600 K": [13, 13, 13, 14], "900 K": [16, 16, 16, 17]}, "seebeck_mass_in_electron_masses": {"300 K": [7.5, 7.5, 7.5, 7.4], "600 K": [5.8, 5.8, 5.7, 5.4], "900 K": [4.7, 4.7, 4.7, 4.4]}, "highest_power_factor_over_relaxation_time_1e10_W_per_m_K2_s": {"300 K": 7.7, "600 K": 9.2, "900 K": 9.5}, "doping_at_that_power_factor_per_cm3": {"300 K": 1e+21, "600 K": 1e+21, "900 K": 1e+21}, "seebeck_coefficient_at_that_power_factor_microvolt_per_K": {"300 K": 173, "600 K": 214, "900 K": 238}, "gap_of_these_bands_eV": 3.36}, "structure": {"cell": {"a": 6.537, "b": 7.998, "c": 8.651}, "sites": [["Bi", "4a", 0.0347, 0.1947, 0.3274], ["Se", "4a", 0.1546, 0.0935, 0.9494], ["Cl", "4a", 0.2477, 0.5175, 0.8553], ["O", "4a", 0.1174, 0.8887, 0.3531], ["O", "4a", 0.1693, 0.8789, 0.9653], ["O", "4a", 0.2346, 0.1549, 0.1286]], "relaxed_in": "r²SCAN", "starting_structure": "a calculated one from the Materials Project"}, "ground_state": {"method": "r²SCAN", "program": "dft", "energy_above_hull_meV_per_atom": 0, "magnetic_order": "none"}, "notes_on_the_results": {"notes": ["The holes are so heavy that they may hop rather than move in bands, which the calculation assumes.", "The bands have a gap of 3.36 eV, against a gap of 3.97 eV without spin–orbit coupling.", "Within 0.3 eV of their top, the valence bands have maxima at Γ (one valley), at the zone-boundary point k = (0.5, 0, 0.5) (one valley, 0.06 eV lower), at the zone-boundary point k = (0, 0.5, 0.5) (one valley, 0.08 eV lower), at Γ (one valley, in one spin–orbit branch, 0.09 eV lower) and further off at other points. Here k is in the reciprocal axes of the conventional cell. Valleys with a barrier of under 15 meV between them count as one. Where the coupling parts the spins, a valley that is named for a point may lie beside it. Where two bands cross, the interpolation can make the crossing look like a valley.", "The sums count the calculated bands' states within 1.2 eV of the band edges, with BoltzTraP2's limit on the Fermi function's argument (fd._FD_XMAX) set to 60. For the second set, our script finds the mean squared velocity at each energy in bins of 0.005 meV, on up to eight randomly shifted k-meshes.", "BoltzTraP2 interpolated the bands from 307 k-points that symmetry leaves distinct, and misses further points near the edges by about 1 meV. The crystal's lattice planes lie up to 8.7 Å apart, so each k-point near a band edge was put on a line of 12 across the zone, at right angles to those planes. As a check, the sums were repeated with lines of half as many, and with a Fourier series that is smoother from one line to the next, each time with other random shifts. That changes the given tables of Seebeck coefficients and conductivities by 3% or less, with a coefficient's size taken as at least 86 μV/K and at most 500.", "The highest power factor is sought among the dopings of 10¹⁷ to 10²¹ per cm³ that give the coefficient the carriers' own sign, and leave the Fermi level within 0.5 eV of the gap. At 600 and 900 K it is still rising at one of those limits.", "The remaining notes are on the crystal's structure and ground state.", "Without spin–orbit coupling, a wide gap in r²SCAN of an oxide of Bi is typically within about 10% of the measured edge of absorption."]}, "run_times": {"this_property": ["r²SCAN+SOC single point with band energies, 3 runs (24 atoms, 24 k-points): from 15 s (bands at 4 k-points) to 91 s (bands at 96 k-points) on 16 vCPUs (AMD EPYC), summing to 2.2 min.", "r²SCAN+SOC single point with band energies, 2 runs (24 atoms, 24 k-points): 2.5 min (bands at 107 k-points) and 5.9 min (bands at 108 k-points) on 16 vCPUs (Intel Xeon).", "BoltzTraP2, band interpolation and Boltzmann transport, 3 runs (24 atoms, 40 bands): from 36 s to 41 s (both of those: 307 irreducible k-points) on 4 vCPUs (AMD EPYC), summing to 1.9 min.", "BoltzTraP2, band interpolation and search for valleys (24 atoms, 40 bands, 98 irreducible k-points): 4 s on 4 vCPUs (AMD EPYC).", "Together these used 3.0 vCPU-hours."]}}